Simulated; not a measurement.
{"formula": "Bi2ScCrO6", "space_group": "P2_1/c", "property": "Bader charges", "method": {"name": "r²SCAN+U (U = 1 eV on Cr), with Bader's analysis of the density", "program": "our DFT code", "known_error": "In our tests on over 100 crystals, our DFT code's and VASP's mean charges of an element differed by 0.01 e in the median, and by about 0.3 e at most, in perchlorates, where our DFT code's match a calculation with all the electrons."}, "notes": ["A Bader charge is not an oxidation state: in a salt it's usually smaller, and in an alloy it also counts how the atoms share the space.", "Our own script averages the atoms' charges, and gives any maximum of the density on a bond between two like atoms of a non-metal or metalloid to those atoms.", "The values leave out spin–orbit coupling.", "The remaining notes are on the crystal's structure and ground state.", "In our tests on oxides, the gap in r²SCAN with a U missed measured ones by 0.5 eV on average, and was about as often too wide as too narrow.", "With spin–orbit coupling a gap in r²SCAN+U is usually too narrow, so it needn't be nearer the real one than the gap without.", "r²SCAN+U can choose the wrong magnetic order, or give one to a crystal that really has none."], "structure": {"cell": {"a": 5.471, "b": 5.72, "c": 9.595, "beta": 124.7}, "sites": [["Bi", "4e", 0.2582, 0.0453, 0.7492], ["Sc", "2a", 0, 0, 0], ["Cr", "2d", 0.5, 0, 0.5], ["O", "4e", 0.1552, 0.0291, 0.2568], ["O", "4e", 0.2451, 0.6906, 0.0476], ["O", "4e", 0.364, 0.2029, 0.0489]], "relaxed_in": "r²SCAN+U (U = 1 eV on Cr)", "starting_structure": "a calculated one from the Alexandria database"}, "values": {"mean_charges_e": {"Bi": 1.93, "Sc": 2.08, "Cr": 1.88, "O": -1.3}, "mean_basin_volumes_Å3": {"Bi": 16.8, "Sc": 8.1, "Cr": 7.7, "O": 12.4}}, "ground_state": {"method": "r²SCAN+U", "program": "our DFT code", "energy_above_hull_meV_per_atom": 34, "magnetic_order": "antiferromagnetic"}, "run_times": {"this_property": ["Our DFT code, r²SCAN+U single point with Bader charges (20 atoms, 150 k-points, spin-polarised): 50 s on 16 vCPUs (AMD EPYC)."]}}